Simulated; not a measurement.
{"formula": "CaCo2(PO4)2", "space_group": "C2/c", "property": "relaxed structure and formation energy", "method": {"name": "r²SCAN+U (U = 2.3 eV on Co)", "program": "dft", "known_error": "On oxides and halides with a U in our tests, it missed measured formation enthalpies by 0.03 eV per atom and volumes by 1% on average. Its competing phases and elements may have used any of our builds. Put on one zero, their energies agreed within 0.13 meV per atom in nine of ten, but about one magnetic run in fifty ended in another state."}, "notes": ["The hull is built from a list of measured and predicted phases of these elements, in the same method. Most of those were relaxed by a learned potential and then loosely by DFT, which in a few left the potential's cell as it was.", "The energies of the metals with a U, and of O₂, F₂ and Cl₂, each have a shift that is fitted to measured formation enthalpies.", "A label such as Co1 counts that element's sites, in the structure's order.", "The formation energy is relative to fcc Ca, Co's fitted energy, black P (measured enthalpies usually start from red P or else from white P, which lies higher) and O₂'s fitted energy.", "The relaxed crystal is itself among the listed phases, one from the Materials Project.", "In our tests on oxides, the gap in r²SCAN with a U missed measured ones by 0.5 eV on average, and was about as often too wide as too narrow.", "r²SCAN+U can choose the wrong magnetic order, or give one to a crystal that really has none."], "caution": "Some of these results are doubtful; see the notes after them.", "values": {"formation_energy_eV_per_atom": -2.435, "energy_above_hull_meV_per_atom": 6, "band_gap_eV": 3.26, "gap_is_direct": false, "least_direct_gap_eV": 3.43, "density_g_per_cm3": 3.66, "volume_Å3_per_atom": 12.13, "magnetic_order": "ferrimagnetic", "kind_of_order_is_decided_in_this_method": false, "net_moment_μB_per_formula_unit": 3.0, "dimensions_of_bonding": 3, "is_polar": false, "nearest_neighbours_Å": {"P–O": 1.52, "Co–O": 1.96, "Ca–O": 2.29}, "neighbours": {"Ca": "7 O at 2.29 to 2.75 Å [1 more O at 3.12 Å]", "Co1": "6 O (2 at 2.04, 2 at 2.06 and 2 at 2.35 Å) [CoO₆ octahedron, uneven bonds, angles 74 to 106°]", "Co2": "4 O (2 at 1.96 and 2 at 2.02 Å) [CoO₄ tetrahedron, angles 101 to 127°]", "Co3": "5 O at 1.98 to 2.14 Å [distorted CoO₅ square pyramid]", "P1 and P2": "4 O at 1.52 to 1.56 Å", "O1, O4 and O8": "1 P at 1.54 Å, 1 Co at 1.98 to 2.04 Å (P–O–Co 114 to 147°) and 1 Ca at 2.33 to 2.37 Å", "O2": "1 P at 1.54 Å, 1 Co at 1.96 Å (P–O–Co 128°) and 1 Ca at 2.75 Å", "O3": "1 P at 1.55 Å and 2 Co at 2.14 and 2.35 Å", "O5": "1 P at 1.55 Å and 2 Co at 2.02 and 2.09 Å", "O6": "1 P at 1.52 Å and 2 Ca at 2.29 and 2.41 Å", "O7": "1 P at 1.56 Å, 2 Co at 2.06 and 2.10 Å and 1 Ca at 2.67 Å"}, "shortest_distances_of_other_pairs_Å": {"Co–Co": 3.26, "Ca–Co": 3.42}, "lowest_mixture_of_other_formulas": [{"formula": "Co3(PO4)2", "space_group": "P2_1/c", "share_of_atoms": 0.667, "formation_energy_eV_per_atom": -2.041, "structure_is_from": "the Materials Project"}, {"formula": "Ca3(PO4)2", "space_group": "R3", "share_of_atoms": 0.333, "formation_energy_eV_per_atom": -3.229, "structure_is_from": "the Materials Project"}], "energy_above_that_mixture_meV_per_atom": 2}, "structure": {"cell": {"a": 16.36, "b": 5.072, "c": 17.438, "beta": 119.32}, "sites": [["Ca", "8f", 0.1657, 0.1614, 0.1493], ["Co", "4c", 0.25, 0.25, 0], ["Co", "4e", 0, 0.0504, 0.25], ["Co", "8f", 0.0923, 0.1993, 0.4615], ["P", "8f", 0.0169, 0.2948, 0.6084], ["P", "8f", 0.2127, 0.2198, 0.3689], ["O", "8f", 0.0281, 0.403, 0.116], ["O", "8f", 0.0623, 0.1544, 0.6982], ["O", "8f", 0.0878, 0.2207, 0.9471], ["O", "8f", 0.0715, 0.1854, 0.564], ["O", "8f", 0.1104, 0.2286, 0.3512], ["O", "8f", 0.2217, 0.309, 0.2902], ["O", "8f", 0.229, 0.0869, 0.5537], ["O", "8f", 0.2467, 0.4413, 0.1012]], "relaxed_in": "r²SCAN+U (U = 2.3 eV on Co)", "before_relaxation": {"source": "a calculated one from the Materials Project", "space_group": "C2/c", "cell": {"a": 17.289, "b": 5.041, "c": 16.932, "beta": 118.78}, "sites": [["Ca", "8f", 0.1558, 0.1766, 0.1403], ["Co", "4c", 0.25, 0.25, 0], ["Co", "4e", 0, 0.1339, 0.25], ["Co", "8f", 0.0922, 0.2026, 0.4583], ["P", "8f", 0.0174, 0.289, 0.6092], ["P", "8f", 0.2153, 0.2328, 0.368], ["O", "8f", 0.0226, 0.407, 0.1288], ["O", "8f", 0.0515, 0.1132, 0.6938], ["O", "8f", 0.0799, 0.2129, 0.9605], ["O", "8f", 0.081, 0.2319, 0.5705], ["O", "8f", 0.119, 0.2508, 0.3547], ["O", "8f", 0.2218, 0.3285, 0.286], ["O", "8f", 0.2248, 0.0792, 0.5511], ["O", "8f", 0.2494, 0.4459, 0.1041]]}}, "notes_on_the_results": {"notes": ["DFT reaches this structure both by itself and after a learned potential has taken the relaxation's first steps. No distortion of lower symmetry was looked for, except any that an order of spins or orbitals brings, so the crystal may be unstable against one.", "The crystal's relaxation moved far from the starting structure.", "Through its 7 O, Ca shares edges with 2 Co and 2 P, and corners with 2 Ca, 2 Co and 3 P. Through its 6 O, Co1 shares edges with 2 Ca and 2 Co, and corners with 6 P. Through its 4 O, Co2 shares corners with 2 Ca, 2 Co (Co–O–Co 108°) and 4 P. Through its 5 O, Co3 shares edges with 1 Ca and 1 Co, and corners with 1 Ca, 1 Co (Co–O–Co 108°) and 5 P. Through its 4 O, P1 shares an edge with 1 Ca, and corners with 1 Ca and 5 Co. Through its 4 O, P2 shares an edge with 1 Ca, and corners with 2 Ca and 5 Co.", "The crystal lies 6 meV per atom above another structure of this formula, one built by analogy with a form of CaZn₂P₂O₈, in space group P-1. That structure has a formation energy of −2.441 eV per atom and 12.8 Å³ per atom, and is listed with 26 atoms in its primitive cell. On its own mesh of k-points, that structure's gap is 3.7 eV in r²SCAN+U (a full calculation may find another magnetic order, and a gap that differs by about 1 eV).", "The magnetic order is undecided, since the lowest states are too close to rank with confidence.", "The gap depends on the order: in r²SCAN+U and on the same k-points, another state, with opposed spins and no net moment, has a gap that is 0.10 eV wider.", "Occupations of the d shells' natural orbitals, out of 1 for each spin, with U = 2.3 eV on Co: Co1, majority 1.00 × 3, 0.99 × 2 and minority 1.00, 0.99, 0.13, 0.06, 0.04; Co2, majority 1.00 × 3, 0.99 × 2 and minority 1.00, 0.99, 0.10, 0.08, 0.06; Co3, majority 1.00 × 3, 0.99 × 2 and minority 1.00, 0.99, 0.13, 0.07, 0.04.", "The electrons with a U may settle in several states, and this is the lowest that a search found in this cell.", "The band gap runs from the top of the valence bands at Γ in the majority spin to the bottom of the conduction bands at the zone-boundary point k = (0.5, 0.5, 0) in the other. The least direct gap within one spin lies at the zone-boundary point k = (0.5, 0.5, 0). Here k is in the reciprocal axes of the conventional cell."]}, "run_times": {"relaxation_and_ground_state": ["The learned potential PET-OMat, first guess at the structure, which DFT may not use (52 atoms): 22 s on 4 vCPUs (AMD EPYC).", "r²SCAN+U single point, 55 runs: from 12 s (52 atoms, 15 k-points, spin-polarised, light settings) to 12 min (104 atoms, 50 k-points, spin-polarised) on 16 vCPUs (AMD EPYC), summing to 50 min.", "r²SCAN+U search for the lowest filling of the orbitals, 3 runs (52 atoms, 5 k-points, spin-polarised, light settings): 1.9 to 17 min each on 4 vCPUs (AMD EPYC), summing to 30 min.", "r²SCAN+U relaxation, 3 runs (52 atoms, spin-polarised): from 27 s (15 k-points, 2 steps) to 55 s (25 k-points, 6 steps) on 16 vCPUs (AMD EPYC), summing to 2.2 min.", "r²SCAN+U single point with band energies, 2 runs (52 atoms, 100 k-points, spin-polarised): 91 s (bands at 29 k-points) and 2.5 min (bands at 63 k-points) on 16 vCPUs (AMD EPYC).", "Together these used 17 vCPU-hours."]}}